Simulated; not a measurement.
{"formula": "Na2LuMoO4(PO4)", "space_group": "Ibca", "property": "point defect", "of": {"defect": "Mg on Lu's site"}, "method": {"name": "HSE06 supercell at one k-point, with the atoms held where r²SCAN left them after a search in PBEsol, and corrected for its size", "program": "VASP 6.6.1, with our DFT code for the band gap and the permittivities, and pydefect 0.10.1 for the correction", "known_error": "Only two deep acceptors' levels were checked, which were 0.06 and 0.13 eV deeper than measured; it binds localised holes less deeply than our study in r²SCAN, by up to 2 eV in the widest gaps."}, "notes": ["Charges from +1 to −1 were calculated, in a supercell of 104 atoms whose images lie 11.3 Å apart. There, at one mean-value k-point, away from Γ, VASP relaxed nine defect structures with PBEsol, and then, with r²SCAN, the best at each charge that the defect held. A relaxation stops, often at its first step in the second functional, once it is predicted to gain under 4 meV more in the first or 8 meV in the second, and that gain is counted. One that runs out of steps may have up to 50 meV left. The size correction (after Kumagai and Oba) uses a static permittivity of 6 to 26 by axis.", "Only the nearest neighbours are listed, so longer bonds may be left out.", "In such a compound of Mo, HSE06's gap may be too wide as well as too narrow, and the levels' depths err with it.", "The remaining notes are on the crystal's structure and ground state.", "In a wide-gap oxide of Ti, V, Nb, Ta, Mo or W, the gap in r²SCAN is typically 0 to 15% below the measured edge of absorption, by our tests."], "structure": {"cell": {"a": 6.772, "b": 11.962, "c": 17.936}, "sites": [["Na", "16f", 0.0077, 0.0588, 0.1536], ["Lu", "8d", 0.25, 0.3207, 0], ["Mo", "8e", 0, 0.25, 0.3239], ["P", "8d", 0.25, 0.0676, 0], ["O", "16f", 0.0387, 0.1296, 0.7701], ["O", "16f", 0.0728, 0.1482, 0.0069], ["O", "16f", 0.214, 0.2278, 0.3802], ["O", "16f", 0.2402, 0.009, 0.5684]], "relaxed_in": "r²SCAN", "starting_structure": "a calculated one from the Materials Project"}, "values": {"host_band_gap_eV": 5.71, "stable_charges": [0, -1], "further_charges_may_be_stable": true, "transition_levels": [{"charges": "0/-1", "above_valence_band_eV": 1.05, "below_conduction_band_eV": 4.66}]}, "ground_state": {"method": "r²SCAN", "program": "our DFT code", "energy_above_hull_meV_per_atom": 19, "magnetic_order": "none"}, "notes_on_the_results": {"notes": ["VASP then ran HSE06 on two of the defect's structures and on the perfect cell, with the atoms held. Those are the states that were stable in r²SCAN or might become so, and the hybrid hasn't tested any other charge. The valence-band top is the perfect cell's highest level, moved by r²SCAN's step from its k-point to the true top, and the gap of 5.7 eV is HSE06's by our DFT code.", "As the Fermi level rises through the gap, the defect's charge goes from 0 to −1. (0/−1) lies 1.05 eV above the valence-band top and 4.66 eV below the conduction-band bottom. No positive state was found to be stable in the gap (but no starting structure put a second hole into the first one's distortion).", "Counting from the valence-band top, the study from r²SCAN's energies, in the same gap, has (0/−1) at 2.05 eV. That study's energy at a charge of 0 isn't plain r²SCAN's, whose self-interaction tends to spread a carrier. The trapped hole's energy is taken from its orbital, as calculated in the same structure without that carrier.", "At a charge of −1, it has 8 O at 2.15 to 2.47 Å, where Lu had 8 O at 2.22 to 2.39 Å. At a charge of 0, with one unpaired electron and 64% of the atoms' spin on one O, it has 7 O at 2.05 to 2.25 Å, where Lu had 8 O at 2.22 to 2.39 Å (of which 1 O is now 3.19 Å away), and 2 Na atoms have moved 0.7 Å off their sites.", "With self-interaction taken out, the study in r²SCAN traps a hole 2.05 eV from the valence-band top, at a charge of 0. Methods can differ by half an eV or more on such a carrier, even on one structure."]}, "run_times": {"this_property": ["Our DFT code, r²SCAN single point (52 atoms, 16 k-points): 37 s on 4 vCPUs (Intel Xeon).", "Our DFT code, HSE06 single point with band energies (52 atoms, 16 k-points, bands at 2 k-points): 4.6 min on 32 vCPUs (Intel Xeon).", "Our DFT code, r²SCAN single point with band energies (52 atoms, 45 k-points, bands at 4 k-points): 22 s on 16 vCPUs (Intel Xeon).", "Our DFT code, r²SCAN DFPT Γ-point phonons, permittivity and Born charges with their ground state (52 atoms, 16 k-points, further k-points of its own for the field's response): 9.2 min on 16 vCPUs (Intel Xeon).", "pydefect, finite-size charge corrections, 17 runs: 2 to 3 s each on 4 vCPUs, summing to 44 s.", "Its runs, timed or not, include those on the perfect crystal, and the semilocal search for the defect's structures."]}}